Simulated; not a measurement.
{"formula": "C10H14O5", "space_group": "P-1", "property": "relaxed structure and formation energy", "method": {"name": "r²SCAN+rVV10", "program": "dft", "known_error": "On molecular and organic crystals with hydrogen in our tests, none with a Hubbard U, it put 14 formation energies 0.1 eV per atom below their measured enthalpies, and made volumes 5% too small, on average. Its competing phases and elements may have used any of our builds. Put on one zero, their energies agreed within 0.13 meV per atom in nine of ten, but about one magnetic run in fifty ended in another state."}, "notes": ["DFT took every step of the relaxation. No distortion of lower symmetry was looked for, except any that an order of spins or orbitals brings, so the crystal may be unstable against one.", "The hull is built from a list of measured and predicted phases of these elements, in the same method. Most of those were relaxed by a learned potential and then loosely by DFT, which in a few left the potential's cell as it was.", "The formation energy leaves out zero-point energy, which matters with so much hydrogen.", "The cohesive energy is relative to free atoms, and not to free molecules.", "An organic compound can lie far above the hull and still keep, since its bonds change only over high barriers.", "The groups are judged by their atoms' distances, and leave out bonds to metals.", "A label such as C1 counts that element's sites, in the structure's order.", "The formation energy is relative to graphite, H₂ molecules and O₂ molecules.", "Our list of phases has no other structure of this formula, so none was compared.", "In a crystal of molecules, the gap in r²SCAN+rVV10 was typically 35 to 45% narrower than by G₀W₀ in our tests."], "structure": {"cell": {"a": 7.324, "b": 8.26, "c": 8.874, "alpha": 85, "beta": 68.8, "gamma": 81.5}, "sites": [["C", "2i", 0.0188, 0.3964, 0.2862], ["C", "2i", 0.0819, 0.5618, 0.2818], ["C", "2i", 0.1473, 0.6236, 0.7558], ["C", "2i", 0.1917, 0.7921, 0.7701], ["C", "2i", 0.1908, 0.9141, 0.6291], ["C", "2i", 0.2765, 0.5109, 0.8011], ["C", "2i", 0.2798, 0.8622, 0.4587], ["C", "2i", 0.2915, 0.3304, 0.8191], ["C", "2i", 0.4021, 0.7545, 0.7816], ["C", "2i", 0.4328, 0.8488, 0.9067], ["H", "2i", 0.0248, 0.3644, 0.6203], ["H", "2i", 0.022, 0.9765, 0.8811], ["H", "2i", 0.0898, 0.6307, 0.1694], ["H", "2i", 0.2819, 0.2772, 0.7144], ["H", "2i", 0.2254, 0.547, 0.2953], ["H", "2i", 0.3319, 0.7319, 0.4508], ["H", "2i", 0.1692, 0.8946, 0.4018], ["H", "2i", 0.1714, 0.2908, 0.9252], ["H", "2i", 0.3321, 0.8211, 0.0278], ["H", "2i", 0.3241, 0.2508, 0.359], ["H", "2i", 0.4031, 0.9322, 0.3969], ["H", "2i", 0.4047, 0.9796, 0.88], ["H", "2i", 0.4315, 0.2831, 0.8328], ["H", "2i", 0.4145, 0.1803, 0.0996], ["O", "2i", 0.0547, 0.8626, 0.9129], ["O", "2i", 0.1103, 0.2713, 0.3273], ["O", "2i", 0.1164, 0.0541, 0.6646], ["O", "2i", 0.4119, 0.5773, 0.8347], ["O", "2i", 0.4563, 0.234, 0.3695]], "relaxed_in": "r²SCAN+rVV10", "before_relaxation": {"source": "a measured one from the Crystallography Open Database", "space_group": "P-1", "cell": {"a": 7.423, "b": 8.401, "c": 9.149, "alpha": 85.55, "beta": 69.11, "gamma": 81.65}, "sites": [["C", "2i", 0.0245, 0.3938, 0.2829], ["C", "2i", 0.0887, 0.5568, 0.2758], ["C", "2i", 0.1419, 0.6276, 0.7563], ["C", "2i", 0.1865, 0.794, 0.7706], ["C", "2i", 0.1878, 0.9135, 0.6333], ["C", "2i", 0.2679, 0.5188, 0.7997], ["C", "2i", 0.2705, 0.861, 0.4688], ["C", "2i", 0.2866, 0.3406, 0.819], ["C", "2i", 0.3909, 0.7579, 0.7849], ["C", "2i", 0.4232, 0.8513, 0.9062], ["H", "2i", 0.0146, 0.3729, 0.6544], ["H", "2i", 0.0297, 0.9605, 0.8959], ["H", "2i", 0.1207, 0.6008, 0.1709], ["H", "2i", 0.187, 0.3008, 0.7934], ["H", "2i", 0.2009, 0.5467, 0.3065], ["H", "2i", 0.201, 0.7784, 0.4559], ["H", "2i", 0.2588, 0.951, 0.4], ["H", "2i", 0.273, 0.3108, 0.9255], ["H", "2i", 0.3314, 0.8287, 0.0077], ["H", "2i", 0.361, 0.2422, 0.3555], ["H", "2i", 0.4052, 0.8195, 0.4441], ["H", "2i", 0.4059, 0.9645, 0.8817], ["H", "2i", 0.4119, 0.2952, 0.7506], ["H", "2i", 0.4471, 0.1799, 0.0939], ["O", "2i", 0.0491, 0.8628, 0.9093], ["O", "2i", 0.1162, 0.2737, 0.3225], ["O", "2i", 0.1188, 0.052, 0.6671], ["O", "2i", 0.403, 0.586, 0.8335], ["O", "2i", 0.4692, 0.2296, 0.3628]]}}, "values": {"formation_energy_eV_per_atom": -0.405, "energy_above_hull_meV_per_atom": 191, "cohesive_energy_eV_per_atom": 4.68, "band_gap_eV": 3.58, "gap_is_direct": true, "least_direct_gap_eV": 3.58, "density_g_per_cm3": 1.44, "volume_Å3_per_atom": 8.53, "magnetic_order": "none", "covalent_groups_of_non_metals_per_formula_unit": {"C10H14O5": 1}, "dimensions_of_bonding": 0, "is_polar": false, "nearest_neighbours_Å": {"H–O": 0.98, "C–H": 1.09, "C–O": 1.22, "C–C": 1.37}, "neighbours": {"C1, C5 and C6": "1 O at 1.22 to 1.33 Å and 2 C at 1.37 to 1.54 Å", "C2, C7, C8 and C10": "3 H at 1.09 Å and 1 C at 1.48 to 1.51 Å", "C3": "3 C (1 at 1.37, 1 at 1.43 and 1 at 1.50 Å)", "C4": "1 O at 1.41 Å and 3 C (1 at 1.50, 1 at 1.54 and 1 at 1.56 Å)", "C9": "2 O at 1.37 and 1.50 Å and 2 C at 1.51 and 1.56 Å", "H1, H3, H4, H5, H6, H7, H8, H9, H11, H12, H13 and H14": "1 C at 1.09 Å", "H2": "1 O at 0.98 Å, facing 1 O at 1.88 Å (O–H···O 122°)", "H10": "1 O at 1.00 Å, facing 1 O at 1.67 Å (O–H···O 175°)", "O1 and O5": "1 H at 0.98 to 1.00 Å and 1 C at 1.37 to 1.41 Å", "O2 and O3": "1 C at 1.22 to 1.25 Å", "O4": "2 C at 1.33 and 1.50 Å (109° apart)"}, "lowest_mixture_of_other_formulas": [{"formula": "H2O", "space_group": "R-3", "share_of_atoms": 0.517, "formation_energy_eV_per_atom": -1.067, "structure_is_from": "the Materials Project"}, {"formula": "C", "share_of_atoms": 0.31}, {"formula": "CH4", "space_group": "I-43m", "share_of_atoms": 0.172, "formation_energy_eV_per_atom": -0.258, "structure_is_from": "the Materials Project"}], "energy_above_that_mixture_meV_per_atom": 191}, "measured": ["The calculation began from the structure of COD 7014891 (Shi et al., Dalton transactions, 2011, doi:10.1039/c0dt01254h)."], "notes_on_the_results": {"notes": ["Its volume ends 6% smaller than in the measured structure from which it began. The calculation leaves out thermal and zero-point expansion.", "The strongest bonds, judged by their lengths, form separate C₁₀H₁₄O₅ groups, and the shortest contact between those is H–O at 1.67 Å. Between atoms other than H it is O–O at 2.66 Å.", "No moments survive from a start with parallel spins.", "The band gap is direct, at Γ."]}, "run_times": {"relaxation_and_ground_state": ["The learned potential PET-MAD, first guess at the structure, which DFT may not use (58 atoms): 34 s on 4 vCPUs (Intel Xeon).", "r²SCAN+rVV10 single point, 2 runs (58 atoms, spin-polarised): 10 s (18 k-points) and 12 s (3×3×3 k-mesh) on 16 vCPUs (AMD EPYC).", "r²SCAN+rVV10 relaxation, 7 runs (58 atoms): from 11 s (24 k-points, 2 steps) to 33 s (24 k-points, 11 steps) on 16 vCPUs (AMD EPYC), summing to 2.6 min.", "r²SCAN+rVV10 single point with band energies, 2 runs (58 atoms, 24 k-points): 10 s (bands at 7 k-points) and 23 s (bands at 106 k-points) on 16 vCPUs (AMD EPYC).", "Together these used 58 vCPU-minutes."]}}